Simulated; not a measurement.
{"formula": "Cs2TlCd2F7", "space_group": "I4/mmm", "property": "effective masses", "method": {"name": "r²SCAN without spin–orbit coupling or phonons, as the bare bands' conductivity masses, averaged over each edge's carriers at 300 K", "program": "The DFT code and BoltzTraP2 26.3.1", "known_error": "In our tests against HSE06 with spin–orbit coupling, r²SCAN's mean masses were 8% off for the electrons of 12 semiconductors and 13% off for the holes of nine, which were mostly too light."}, "notes": ["A carrier's mass is the harmonic mean over directions.", "The distance to the next band is the least at one k-point, among the states within 0.1 eV of the edge.", "Spin–orbit coupling on its heavy atoms can change the masses markedly.", "Values are capped at 50 mₑ. A heavier mass is only rough, and the interpolation's noise can make it far too light.", "Coordinates of k are in the reciprocal axes of the conventional cell.", "The remaining notes are on the crystal's structure and ground state.", "Without spin–orbit coupling, the gap in r²SCAN of a halide of Tl or Pb is typically about 10% too narrow."], "caution": "Some of these results are doubtful; see the notes after them.", "values": {"electron_mass_mₑ": 0.61, "electron_masses_by_direction_mₑ": {"in the ab plane": 0.62, "along c": 0.59}, "electron_density_of_states_mass_mₑ": 0.6, "effective_density_of_conduction_states_at_300_K_per_cm3": 1.2e+19, "conduction_bottom_at": "zone-boundary point k = (0, 0, 1)", "distance_to_the_next_conduction_band_eV": 0.55, "hole_mass_mₑ": 2.2, "hole_masses_by_direction_mₑ": {"in the ab plane": 1.5, "along c": "over 50"}, "hole_density_of_states_mass_mₑ": 10, "effective_density_of_valence_states_at_300_K_per_cm3": 8.5e+20, "valence_top_at": "zone-boundary point k = (0.5, 0.5, 0.5)", "distance_to_the_next_valence_band_eV": 0.0}, "structure": {"cell": {"a": 4.451, "c": 23.469}, "sites": [["Cs", "4e", 0, 0, 0.1845], ["Tl", "2a", 0, 0, 0], ["Cd", "4e", 0, 0, 0.4062], ["F", "2b", 0, 0, 0.5], ["F", "4e", 0, 0, 0.3119], ["F", "8g", 0, 0.5, 0.0914]], "relaxed_in": "r²SCAN", "starting_structure": "a calculated one from the Alexandria database"}, "ground_state": {"method": "r²SCAN", "program": "dft", "energy_above_hull_meV_per_atom": 26, "magnetic_order": "none"}, "notes_on_the_results": {"notes": ["Holes, whose edge lies at the zone-boundary point k = (0.5, 0.5, 0.5): 1.48 mₑ in the ab plane and 1100 along c, with a harmonic mean of 2.22. Their density-of-states mass, with all bands and valleys, is 10.4 mₑ. Two bands meet at the edge, to within 5 meV.", "HSE06 puts the valence top at zone-boundary point k = (0.5, 0, 0.5), so the holes' masses may differ from these."]}, "run_times": {"this_property": ["r²SCAN single point with band energies, 3 runs (12 atoms, 49 k-points): from 7 s (bands at 1 k-point) to 23 s (bands at 30 k-points) on 4 vCPUs (Intel Xeon), summing to 47 s.", "r²SCAN single point with band energies, 4 runs (12 atoms, 49 k-points): from 14 s (bands at 248 k-points) to 21 s (bands at 320 k-points) on 16 vCPUs (Intel Xeon), summing to 71 s.", "BoltzTraP2, band interpolation and Boltzmann transport (12 atoms, 6 bands, 474 irreducible k-points): 14 s on 4 vCPUs (AMD EPYC).", "Together these used 23 vCPU-minutes."]}}